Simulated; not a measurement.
{"formula": "YAgZn11", "space_group": "C2/m", "property": "optical response and colour of a metal", "method": {"name": "r²SCAN", "program": "dft", "known_error": "In our tests on 21 metals, its reflectance near 633 nm missed the measured one by 4 percentage points in the median, but by 19 to 28 in copper, TiN and AuAl₂, and in an earlier test by 38 in VN."}, "notes": ["The spectrum is that of independent particles, without local fields or spin–orbit coupling. The free electrons' damping isn't calculated, but taken as 0.1 eV. The transitions between bands are smeared by 0.1 eV, and their lifetimes, which would smooth peaks and dips, are left out.", "A reflectance is a flat surface's at normal incidence, and the colour is that of its mirror reflection in daylight. They and ε are means over polarisations. The film is free-standing and has that mean ε, and the sunlight is AM1.5G. The sphere is far smaller than the wavelength, and a value for a range is a mean over photon energy. The dip is the lowest clear local minimum from 390 to 750 nm, and its place is only rough.", "The lowest plasmon is taken as the first energy at which ε₁ rises through zero with an ε₂ under 2, or under 5 if that zero is sharp. The strongest peak of energy loss can lie far higher. Over 8 eV ε₁ often grazes zero, so the plasmon can be many eV wide, and another zero could have counted. Its energy hasn't been tested against measurement."], "values": {"unscreened_plasma_energy_of_free_electrons_eV": 5.74, "least_unscreened_plasma_energy_over_polarisations_eV": 5.1, "polarisation_of_plasmon_and_onset": "in the direction in which the crystal conducts best", "lowest_plasmon_eV": 12.03, "interband_onset_eV": null, "reflectance_percent": {"450 nm": 67, "550 nm": 62, "633 nm": 63, "650 nm": 64}, "permittivity_at_633_nm": {"ε1": -6.5, "ε2": 26}, "dip_in_reflectance": {"wavelength_nm": 580, "reflectance_percent": 62}, "interband_ε2": {"0.5 eV": 85, "0.75 eV": 53, "1 eV": 42, "1.25 eV": 30, "1.5 eV": 28, "2 eV": 25, "3 eV": 17, "5 eV": 4.6}, "plasmonic_quality_−ε1/ε2_at_633_nm": 0.25, "colour_CIELAB": {"L*": 83, "a*": 1, "b*": -3, "C*": 3}, "sunlight_absorbed_by_an_opaque_piece_percent": 30, "daylight_through_a_10_nm_film_percent": 15, "width_of_hyperbolic_range_eV": 0.0, "absorption_of_a_small_sphere_in_water_um2_per_um3": {"400 to 700 nm": 11, "700 to 1350 nm": 3.7}, "mean_interband_ε2_from_800_to_2500_nm": 44}, "structure": {"cell": {"a": 5.15, "b": 12.5, "c": 6.753, "beta": 112.22}, "sites": [["Y", "2a", 0, 0, 0], ["Ag", "2c", 0, 0, 0.5], ["Zn", "2d", 0, 0.5, 0.5], ["Zn", "4e", 0.25, 0.25, 0], ["Zn", "8j", 0.1015, 0.3901, 0.2149], ["Zn", "8j", 0.1814, 0.1788, 0.3525]], "relaxed_in": "r²SCAN", "starting_structure": "a calculated one from the Alexandria database"}, "ground_state": {"method": "r²SCAN", "program": "dft", "energy_above_hull_meV_per_atom": 28, "magnetic_order": "none"}, "notes_on_the_results": {"notes": ["The free electrons' plasma energy is 5.74 eV (6.7 at 6° from a, 5.3 nearly perpendicular to the ab plane and 5.1 along b). The plasmon is given for light polarised in the direction in which the crystal conducts best. With the transitions between bands, the lowest plasmon lies at 12.03 eV, where that polarisation's ε₁ rises through zero and ε₂, with the free electrons' part, is 0.87.", "For light polarised in the direction in which the crystal conducts best, the ε₂ of the transitions between bands is already over 1 at 0.3 eV, the lowest energy that is looked at, so no onset is given. A clear window, in which it stays under 1 just above the plasmon, is looked for only where the plasmon lies under 5 eV.", "The absorption of a small sphere of it in water has no strong, clear peak between 0.5 and 5 eV, but rises to 76 μm² per μm³ by 5 eV. The sphere's plasmon needs ε₁ near −3.5 and a small ε₂."]}, "run_times": {"this_property": ["r²SCAN single point with independent-particle optics (13 atoms, 375 k-points, 150 bands, k·p interpolation between the k-points): 65 s on 16 vCPUs (AMD EPYC)."]}}